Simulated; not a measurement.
{"formula": "Ge3TeSe2", "space_group": "P3m1", "property": "point defect", "of": {"defect": "Ga on Ge's site", "site": ["Ge", "1c", "2/3", "1/3", 0.6801]}, "method": {"name": "DD-RSH-CAM supercell at one k-point, with the atoms held where r²SCAN+rVV10 left them after a search in PBEsol, and corrected for its size", "program": "VASP 6.6.1, with our DFT code for the band gap and the permittivities, and pydefect 0.10.1 for the correction", "known_error": "Seventeen donors' levels were 0.19 eV from measured ones on average, but the six deeper than 0.1 eV were 0.4 off and the worst 1.7."}, "notes": ["Only the nearest neighbours are listed, so longer bonds may be left out.", "A shallow level's depth isn't the hybrid's own, since the model takes its mass and permittivity from the study in r²SCAN.", "The remaining notes are on the crystal's structure and ground state.", "Without spin–orbit coupling, a narrow gap in r²SCAN+rVV10 of a compound of Sb, Te, Hg or Tl can be too wide as well as too narrow.", "With spin–orbit coupling a gap in r²SCAN+rVV10 is usually too narrow, so it needn't be nearer the real one than the gap without."], "caution": "Some of these results are doubtful; see the notes after them.", "structure": {"cell": {"a": 4.007, "c": 10.456}, "sites": [["Ge", "1a", 0, 0, 0], ["Ge", "1b", "1/3", "2/3", 0.323], ["Ge", "1c", "2/3", "1/3", 0.6801], ["Te", "1a", 0, 0, 0.4702], ["Se", "1b", "1/3", "2/3", 0.8038], ["Se", "1c", "2/3", "1/3", 0.1246]], "relaxed_in": "r²SCAN+rVV10", "starting_structure": "a calculated one from the Open Quantum Materials Database"}, "values": {"host_band_gap_eV": 0.55, "stable_charges": [0, -1], "transition_levels": [{"charges": "0/-1", "above_valence_band_eV": 0.0, "below_conduction_band_eV": 0.55, "kind": "shallow acceptor"}]}, "ground_state": {"method": "r²SCAN+rVV10", "program": "our DFT code", "energy_above_hull_meV_per_atom": 55, "magnetic_order": "none"}, "notes_on_the_results": {"notes": ["Charges from +1 to −1 were calculated, in a supercell of 54 atoms whose images lie 12.0 Å apart. There, at one mean-value k-point, away from Γ, VASP relaxed ten defect structures with PBEsol, and then, with r²SCAN+rVV10, the best at each charge that the defect held. A relaxation stops, often at its first step in the second functional, once it is predicted to gain under 4 meV more in the first or 8 meV in the second, and that gain is counted. One that runs out of steps may have up to 50 meV left. The size correction (after Kumagai and Oba) uses a static permittivity of 35 to 99 by axis. Of three sites it is on the one that is lowest at a charge of −1, by 0.11 and 0.20 eV in PBEsol. Its other charges were started only there, and on another site its levels may differ.", "VASP then ran DD-RSH-CAM on two of the defect's structures and on the perfect cell, with the atoms held. Those are the states that were stable in r²SCAN or might become so, and the hybrid hasn't tested any other charge. The valence-band top is the perfect cell's highest level, moved by r²SCAN's step from its k-point to the true top, and the gap of 0.6 eV is DD-RSH-CAM's by our DFT code. These values leave out spin–orbit coupling, which narrows the ground state's gap by 0.12 eV. DD-RSH-CAM's share of exact exchange falls from 100% at short range to 3% at long range, which is the inverse of the crystal's electronic permittivity, and is half way between at 0.4 Å.", "As the Fermi level rises through the gap, the defect's charge goes from 0 to −1. (0/−1) is shallow: no deeper state of its hole was found, and a hydrogen-like model with a calculated band mass of 0.31 free-electron masses binds it by under 0.01 eV. No positive state was found to be stable in the gap.", "Counting from the valence-band top, the study from r²SCAN+rVV10's energies, in HSE06's gap of 0.7 eV, has (0/−1) shallow, under 0.01 eV from the valence-band top by a hydrogen-like model.", "At a charge of −1, it has 3 Se at 2.67 to 2.73 Å and 3 Te at 3.16 Å, where Ge had 3 Se at 2.65 Å and 3 Te at 3.19 Å.", "In DD-RSH-CAM some of the charge is in a band at a charge of 0, so that state is left out.", "These further numbers aren't settled. A state at a charge of 0 isn't counted, since some of the charge is in a band. If it is counted, then by DD-RSH-CAM's own states, at 0 and −1, (0/−1) lies 0.04 eV above the valence-band top. The energy of so spread a hole depends on the cell. At its one k-point, the perfect crystal's highest filled level lies 0.12 eV below the valence-band top, and the hole gains up to 0.07 eV by exchange with itself."]}, "run_times": {"this_property": ["Our DFT code, r²SCAN DFPT permittivity and Born charges with their ground state (6 atoms, 243 k-points, 1,125-point k-mesh for the density and further k-points of its own for the field's response): 4.5 min on 4 vCPUs (AMD EPYC).", "Our DFT code, RPA@r²SCAN dielectric matrix at one q-point with its ground state (6 atoms, 4 k-points, 1,305 empty bands, 150 eV screening cutoff): 11 s on 16 vCPUs (AMD EPYC).", "Our DFT code, DD-RSH-CAM single point (6 atoms, 144 k-points): 50 s on 16 vCPUs (AMD EPYC).", "Our DFT code, DD-RSH-CAM's screened stand-in single point with band energies, 2 runs (6 atoms, 144 k-points): 65 s (bands at 1 k-point) and 1.9 min (bands at 5 k-points) on 16 vCPUs (AMD EPYC).", "Our DFT code, r²SCAN single point, 2 runs (6 atoms): 5 s (72 k-points) and 8 s (243 k-points) on 4 vCPUs.", "Our DFT code, r²SCAN single point with band energies (6 atoms, 192 k-points, bands at 124 k-points): 11 s on 16 vCPUs (Intel Xeon).", "Our DFT code, r²SCAN single point with band energies, 2 runs (6 atoms, 192 k-points): 6 s (bands at 15 k-points) and 14 s (bands at 39 k-points) on 4 vCPUs.", "Our DFT code, HSE06 single point with band energies, 2 runs (6 atoms, 144 k-points): 58 s (bands at 1 k-point) and 1.9 min (bands at 5 k-points) on 16 vCPUs.", "Our DFT code, r²SCAN single point with band energies (6 atoms, 144 k-points, bands at 4 k-points): 9 s on 4 vCPUs (Intel Xeon Platinum 8488C).", "Our DFT code, r²SCAN DFPT Γ-point phonons, permittivity and Born charges with their ground state (6 atoms, 243 k-points, 1,125-point k-mesh for the density and further k-points of its own for the field's response): 12 min on 4 vCPUs (Intel Xeon Platinum 8488C).", "pydefect, finite-size charge corrections, 10 runs: 2 to 3 s each on 4 vCPUs, summing to 28 s.", "Its runs, timed or not, include those on the perfect crystal, and the semilocal search for the defect's structures."]}}